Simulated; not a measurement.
{"formula": "Ge3Sb2O9", "space_group": "P6_3/m", "property": "doping limits", "method": {"name": "r²SCAN+rVV10 supercells of the charged native defects, at one k-point, corrected for their size, and set against HSE06's band edges", "program": "VASP 6.6.1, with our DFT code for the band edges and the permittivity, and pydefect 0.10.1 for the correction", "known_error": "Where two crystals' limits differed by 0.75 eV or more, the one with the lower value had reached the higher measured carrier density in 26 of 26 p-type pairs, mostly against three oxides, and 36 of 47 n-type ones, and in wide gaps the limits can be too hopeful by 0.7 eV or more."}, "notes": ["The limits are from vacancies of Ge, Sb and O; the vacancy of a whole Ge₃O₉ ion; interstitial Ge, Sb and O; the antisites O on Sb, O on Ge, Sb on O, Sb on Ge, Ge on O and Ge on Sb. Net charges are in brackets, with any spin. With its electrons paired, each is taken at its usual charges, or, if it has none, at growing charges of both signs, up to one that is too great for it, and beyond 4 only as far as its ions' full charges lead. Unpaired electrons are tried where one of those states has a level for them. A listed state needn't be the defect's stable one anywhere in the gap, and at a high charge may include carriers that the host traps beside it. No molecular ion was calculated as an interstitial. The supercell has 84 atoms, and its images lie 9.5 Å apart. There, at one mean-value k-point, away from Γ, VASP relaxed 93 defect structures with PBEsol, and then, with r²SCAN+rVV10, each defect's best at each charge that it held. A relaxation stops, often at its first step in the second functional, once it is predicted to gain under 4 meV more in the first or 8 meV in the second, and that gain is counted. One that runs out of steps may have up to 50 meV left. The size correction (after Kumagai and Oba) uses a static permittivity of 6.8 to 9.0 by axis.", "A limit is the Fermi level at which the first of these native defects costs nothing, and says nothing of whether a dopant dissolves or is shallow.", "The remaining notes are on the crystal's structure and ground state.", "The gap in r²SCAN+rVV10 is typically 20 to 30% too narrow, by our tests."], "caution": "Some of these results are doubtful; see the notes after them.", "values": {"host_band_gap_eV": 4.47, "p_type_limit_above_valence_band_eV": null, "n_type_limit_below_conduction_band_eV": 1.26, "growth_for_these_limits": "the best for each doping"}, "structure": {"cell": {"a": 7.061, "c": 9.54}, "sites": [["Ge", "6h", 0.0815, 0.29, 0.25], ["Sb", "4f", "1/3", "2/3", 0.5184], ["O", "6h", 0.2649, 0.1917, 0.25], ["O", "12i", 0.0976, 0.433, 0.0985]], "relaxed_in": "r²SCAN+rVV10", "starting_structure": "a measured one from the Crystallography Open Database"}, "ground_state": {"method": "r²SCAN+rVV10", "program": "our DFT code", "energy_above_hull_meV_per_atom": 54, "magnetic_order": "none"}, "notes_on_the_results": {"notes": ["Aligned by the mean electrostatic potential, HSE06's valence-band top lies 0.50 eV below r²SCAN+rVV10's, and its conduction-band bottom 0.37 eV above r²SCAN+rVV10's, whose gap is 3.60 eV with the supercell's settings. These values leave out spin–orbit coupling, which narrows the ground state's gap by 0.02 eV. The chemical potentials are bounded by the crystal's competing phases, calculated in our DFT code with r²SCAN+rVV10 at 0 K, and by O₂ at 1000 K and 1 bar, with free energies from CODATA and the NIST-JANAF tables. Any lower form of its own formula is ignored. These energies put the crystal 54 meV per atom above its competing phases of other formulas, so it is taken as level with them, which narrows the chemical potentials' range or fixes them. No growth is in equilibrium with so unstable a crystal. Its own atoms' chemical potentials are on average 0.05 eV higher than those that are used, and one element's may be many times that, which could shift a limit either way.", "p-type limit: not settled, since the whole cell rearranged around the O vacancy (2+), one form of Sb on O (3+), one form of Sb on O (5+) and one form of Sb on Ge (+), which might pin first. The structures that did settle put it at 0.96 eV or more, counted from the valence-band top into the gap. With the Fermi level at that value, interstitial Sb (3+) costs nothing. This is with chemical potentials, counted from the elements at 0 K, of −1.35 eV for Ge, −0.35 eV for Sb and −2.18 eV for O, in equilibrium with solid GeO₂ from the Materials Project, solid Sb₂O₃ from the Materials Project and solid SbO₂ from the Materials Project.", "In that growth, with the Fermi level at the valence-band top, the formation energies, in the order in which the donors would pin it, are −2.87 eV for interstitial Sb (3+), −4.28 eV for the Ge₃O₉ vacancy (6+), −1.27 eV for interstitial Ge (2+), −2.35 eV for the Ge₃O₉ vacancy (5+, spin 1/2), −0.40 eV for Sb on Ge (+), −0.64 eV for interstitial Sb (2+, spin 1/2), 0.31 eV for Sb on O (3+), 0.54 eV for Sb on O (4+, spin 1/2), 1.41 eV for Sb on O (5+), 1.37 eV for Ge on O (4+), 1.21 eV for Ge on O (3+, spin 1/2), 2.32 eV for Ge on O (2+), 2.34 eV for Sb on O (2+, spin 1/2), 1.96 eV for Ge on Sb (+), 3.05 eV for Sb on O (+) and 3.81 eV for Ge on O (+, spin 1/2). Where a defect costs more at a greater charge, by these energies it never takes that charge with the Fermi level in the gap. For interstitial Sb (5+), interstitial Ge (4+), O on Sb (+), O on Ge (2+), O on Ge (4+), a lower form of Sb on O (+), a lower form of Sb on O (2+, spin 1/2), a lower form of Ge on O (2+), a lower form of Ge on O (4+) and a lower form of Ge on Sb (+) there is only a rough estimate from PBEsol, by which each would pin the Fermi level later. Interstitial Sb (3+) has 4 O at 2.03 to 2.45 Å, and 2 O atoms have moved 0.9 to 1.0 Å towards it.", "n-type limit: 1.26 eV, counted from the conduction-band bottom into the gap. With the Fermi level there, interstitial O (2−) costs nothing. This is with chemical potentials, counted from the elements at 0 K, of −0.88 eV for Ge, 0.00 eV for Sb and −2.42 eV for O, in equilibrium with elemental Sb, solid GeO₂ from the Materials Project and solid Sb₂O₃ from the Materials Project.", "In that growth, with the Fermi level at the conduction-band bottom, the formation energies, in the order in which the acceptors would pin it, are −2.53 eV for interstitial O (2−), −1.95 eV for the Sb vacancy (3−), −0.48 eV for Ge on Sb (−), −0.36 eV for Sb on Ge (−), −0.65 eV for O on Sb (4−, spin 1/2), 1.37 eV for O on Sb (3−), 1.39 eV for the Sb vacancy (2−, spin 1/2), 2.23 eV for Ge on O (2−), 3.90 eV for O on Sb (2−, spin 1/2), 5.28 eV for O on Ge (2−), 2.65 eV for Sb on O (−) and 2.76 eV for Ge on O (−, spin 1/2). For the Ge vacancy (4−), O on Sb (−), O on Sb (5−), O on Ge (4−), O on Ge (6−), O on Ge (−), O on Ge (3−), a lower form of Sb on O (−), Sb on O (3−), a lower form of Ge on O (2−) and Ge on O (4−) there is only a rough estimate from PBEsol, by which each would pin the Fermi level later. Interstitial O (2−) has 3 Ge at 1.97 Å.", "HSE06 often falls short in a gap this wide. DD-RSH-CAM, a hybrid whose exact exchange follows the crystal's screening in r²SCAN, puts the band edges 5.8 eV apart, by our DFT code and without spin–orbit coupling. In oxides that is often 0.5 eV or more too wide. With its edges in place of HSE06's, the same defects would give an n-type limit of 1.80 eV. In our tests on four oxides and nitrides, published n-type limits lay within about 0.2 eV of DD-RSH-CAM's, and three p-type ones between the two hybrids'.", "O on Sb (3+), Ge on O (6+) and Ge on O (5+) are left out, since each doesn't hold that charge here, and takes electrons from the valence band or from distant atoms. Whether a defect holds a charge was tested only in PBEsol or r²SCAN, so a state that is left out might be held with the Fermi level between r²SCAN's band edge and HSE06's. A hole or an electron in a wide orbital that is made of a band's own states is taken to move with that band's edge from r²SCAN to HSE06. The formation energies above include that change, which is 0.50 eV for the Sb vacancy (2−, spin 1/2)."]}, "run_times": {"this_property": ["Our DFT code, r²SCAN single point (28 atoms, 48 k-points): 13 s on 4 vCPUs (AMD EPYC).", "Our DFT code, r²SCAN single point (28 atoms, 108 k-points): 10 s on 16 vCPUs (AMD EPYC).", "Our DFT code, r²SCAN single point with band energies, 3 runs (28 atoms, 48 k-points): from 8 s (bands at 14 k-points) to 14 s (bands at 39 k-points) on 16 vCPUs (AMD EPYC), summing to 31 s.", "Our DFT code, HSE06 single point with band energies (28 atoms, 18 k-points, bands at 1 k-point): 85 s on 16 vCPUs (Intel Xeon).", "Our DFT code, r²SCAN single point with band energies (28 atoms, 48 k-points, bands at 4 k-points): 11 s on 4 vCPUs (AMD EPYC).", "Our DFT code, r²SCAN DFPT Γ-point phonons, permittivity and Born charges with their ground state (28 atoms, 48 k-points, further k-points of its own for the field's response): 7 s on one H100 GPU.", "pydefect, finite-size charge corrections, 121 runs: 2 to 4 s each on 4 vCPUs, summing to 4.7 min.", "Our DFT code, r²SCAN DFPT permittivity and Born charges with their ground state (28 atoms, 48 k-points, further k-points of its own for the field's response): 24 s on 16 vCPUs (AMD EPYC).", "Our DFT code, RPA@r²SCAN dielectric matrix at one q-point with its ground state (28 atoms, 4 k-points, 1,718 empty bands, 150 eV screening cutoff): 1.7 min on 16 vCPUs (Intel Xeon).", "Our DFT code, DD-RSH-CAM single point (28 atoms, 18 k-points): 1.7 min on 16 vCPUs (Intel Xeon).", "Our DFT code, DD-RSH-CAM's screened stand-in single point with band energies (28 atoms, 18 k-points, bands at 1 k-point): 95 s on 16 vCPUs (Intel Xeon).", "Its runs, timed or not, include those on the perfect crystal, and any on an element, but not those behind its hull of competing phases."]}}